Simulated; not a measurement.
{"material": "amorphous SiO₂/largely crystalline HfO₂ with an oxide layer of 75% Pm and 25% Eu", "family": "dipole layers between amorphous silica and largely crystalline hafnia", "design": {"dopant": "Eu", "codopant": "Pm", "share": 75}, "added_cations_1e14_per_cm2": {"Eu": 1.81, "Pm": 5.44}, "method": "Learned potentials made this structure. NEP89 quenched the two films, and PET-MAD relaxed them, and then, with every mass set to 25 u, melted the middle of the stack at 5000 K, held it at 3200 K for 4.5 ps, cooled it to 1400 K in 9 ps and then to 100 K, and relaxed it. r²SCAN in VASP at 420 eV (PAW, Γ point, dipole correction) then relaxed it for up to 12 steps, towards 0.12 eV/Å. Atoms tagged 0 stayed where the potentials put them, and those tagged 2 moved as one body. A threshold shift is the vacuum step of a blank, which is the same stack with a layer of HfO₂, less this stack's. The learned potential is poor for open 4f shells, so it melted Y in place of Eu, and only the DFT relaxation tells the two apart. There Eu is trivalent, with its 4f electrons held in the core, so their levels are left out of the gap. The learned potential is poor for open 4f shells, so it melted La in place of Pm, and only the DFT relaxation tells the two apart. There Pm is trivalent, with its 4f electrons held in the core, so their levels are left out of the gap. Our DFT code has no PAW file of Eu, Gd or Yb with 4f in the core, so VASP calculated these cells. The undoped ones are our DFT code's.", "check_against_measurements": "This method missed its check: for six elements, differences between mean shifts were 0.32 V off, where 0.25 was allowed and predicting no change gives 0.44. That supports a large change's direction, and not its size. The other quantities are unchecked. No measured shift was compared for Eu. No measured shift was compared for Pm.", "limits": "There is no silicon channel, gate metal or fixed charge, and the layer was put at the interface by hand. The potentials have no explicit long-range electrostatics. PET-MAD's energies favour large dipoles more than r²SCAN's do, so it probably exaggerates differences between layers. The slab's free faces can set its gap. The melt's height is fixed by an assumed volume for each oxide, which the added thickness mostly repeats.", "note": "This is one small glass. Its step scatters from glass to glass by 0.6 to 1.2 V, depending on the layer, so only the mean of many is a prediction. A state's shares are of its weight inside VASP's PAW spheres, and another division would give other shares.", "caution": "Some of these results are doubtful; see the notes after them.", "zero_of_the_shifts": "The blank only adds HfO₂ to HfO₂, which should shift nothing, yet its vacuum step lies 0.26 ± 0.05 V from that of the stack with no layer, for an unknown cause. So the zero of these shifts is unsure by about that much, and those from the blank were mostly more negative than the measured ones.", "threshold_shift_of_all_cells_V": {"mean": -0.5, "standard_error": 0.063, "cells": 128, "mean_from_the_stack_with_no_layer": -0.236}, "r2SCAN": {"vacuum_step_hafnia_less_silica_eV": -0.405, "slab_gap_eV": 4.214, "highest_filled_state_shares": {"O": 0.95, "Si": 0.0, "Hf": 0.05, "Pm": 0.0, "Eu": 0.0}, "lowest_empty_state_shares": {"O": 0.3, "Si": 0.05, "Hf": 0.27, "Pm": 0.24, "Eu": 0.13}, "threshold_shift_V": -1.49, "largest_force_left_eV_per_angstrom": 0.371, "dopants": {"Eu": {"effective_coordination_number": 4.98, "oxygen_bond_angstrom": 2.303, "share_of_its_oxygens_on_Si": 0.64, "share_of_its_oxygens_on_Hf": 0.27}, "Pm": {"effective_coordination_number": 5.79, "oxygen_bond_angstrom": 2.371, "share_of_its_oxygens_on_Si": 0.4, "share_of_its_oxygens_on_Hf": 0.6}}, "Si_O_Si_bridges": 42, "oxygens_on_one_Si": 12, "O_O_bonds": 0}, "structure_from_the_learned_potentials": {"cell_angstrom": [10.5, 10.5, 29.0], "elements": "O O O O Si Si O Si Si Si Si O O Si O O O O Si O O O Si O O O Si Si O Si Si Si Si O O O O Si O O O Si O Si O O O O Si O O O O O O Si Si O Si O O O O O Si O O O O Si O O Hf O O O O O O O O O O O O O O Hf O Hf O Hf O O Hf O O O O O Hf Hf O Hf O O O O O Hf O Hf Hf Hf O Hf O Hf O Hf O O O O O O Hf Hf Hf O Hf O O O Hf Hf Hf O O O O Hf Hf O O Pm O Pm O Pm O O Eu O Pm Pm O O Eu O O Pm O O", "tags": "11100110101111110100100100100100010101110111101110000011010011101010010111211112112221122211221212112121222222211222121212121112221211212112111211111111111111111111", "positions_angstrom": [[6.921, 2.686, 12.388], [3.81, 2.797, 16.044], [1.739, 2.884, 10.108], [1.158, 9.436, 7.087], [10.282, 9.322, 7.893], [7.218, 7.139, 11.684], [2.352, 2.173, 12.558], [3.871, 9.848, 6.401], [6.835, 1.446, 13.485], [7.702, 5.45, 6.353], [4.12, 0.14, 9.282], [3.7, 6.928, 10.474], [1.451, 5.511, 10.984], [6.975, 5.812, 14.415], [6.144, 0.227, 12.615], [5.789, 1.762, 14.67], [6.388, 6.367, 6.154], [0.789, 0.53, 11.33], [8.786, 3.986, 8.746], [4.925, 8.612, 6.231], [10.254, 4.446, 9.281], [4.45, 1.598, 8.723], [5.206, 7.167, 6.914], [9.796, 9.173, 12.15], [5.641, 7.363, 8.479], [8.546, 9.056, 5.313], [7.046, 8.444, 15.4], [4.771, 2.083, 7.209], [7.656, 3.997, 5.618], [1.327, 4.416, 9.701], [1.164, 9.407, 5.475], [3.706, 4.853, 7.809], [9.131, 0.048, 5.716], [4.759, 4.962, 9.04], [3.899, 6.18, 6.874], [7.867, 3.46, 9.967], [9.299, 10.493, 7.346], [8.041, 2.451, 11.223], [7.148, 8.713, 11.311], [6.614, 6.77, 13.172], [9.624, 7.906, 7.433], [0.429, 9.431, 11.025], [2.658, 6.65, 13.05], [9.7, 8.646, 13.699], [5.456, 10.095, 10.02], [0.422, 7.996, 5.067], [3.05, 0.476, 10.438], [6.237, 6.271, 10.745], [5.069, 6.423, 9.701], [3.931, 3.467, 6.978], [6.352, 2.299, 7.077], [4.395, 0.877, 6.166], [0.125, 0.099, 5.01], [2.744, 9.601, 5.216], [7.243, 6.812, 15.72], [2.074, 1.591, 11.09], [9.46, 7.758, 5.797], [1.586, 8.288, 11.243], [7.792, 2.586, 6.424], [8.871, 6.288, 5.577], [0.175, 9.62, 14.588], [7.801, 0.867, 10.747], [8.694, 6.593, 11.518], [8.246, 1.367, 5.434], [6.643, 10.234, 11.149], [8.867, 2.793, 7.635], [10.334, 7.154, 13.9], [2.251, 5.004, 8.508], [7.91, 5.144, 7.958], [2.4, 6.874, 11.46], [3.472, 9.816, 7.989], [10.449, 9.364, 9.493], [5.729, 3.324, 16.067], [5.936, 4.176, 17.987], [1.508, 9.466, 23.988], [7.487, 9.428, 16.628], [0.587, 4.499, 18.088], [8.47, 7.636, 18.431], [5.716, 5.875, 20.06], [6.75, 5.967, 23.99], [3.191, 9.452, 20.257], [1.864, 5.813, 15.909], [1.822, 7.715, 22.171], [9.566, 9.47, 23.938], [9.562, 5.974, 23.945], [5.934, 0.684, 18.194], [0.435, 2.45, 19.794], [5.603, 0.718, 23.559], [4.353, 4.225, 21.978], [8.195, 5.971, 22.468], [3.323, 0.515, 18.22], [4.57, 7.713, 19.871], [4.353, 0.718, 21.973], [7.078, 4.22, 22.175], [7.185, 6.016, 18.724], [7.077, 0.719, 22.174], [3.189, 5.985, 20.335], [4.309, 5.978, 23.936], [8.489, 9.43, 20.321], [0.515, 5.978, 20.105], [5.607, 4.219, 23.562], [4.547, 0.732, 19.845], [7.077, 7.719, 22.177], [4.489, 4.18, 19.83], [1.826, 0.718, 22.17], [9.605, 0.719, 21.984], [9.564, 2.469, 23.939], [6.752, 9.469, 23.99], [1.823, 4.221, 22.165], [2.941, 9.467, 22.454], [4.31, 9.47, 23.927], [9.976, 0.664, 19.872], [1.968, 9.359, 18.448], [0.36, 0.717, 23.565], [9.604, 4.221, 21.985], [5.602, 7.718, 23.563], [0.543, 9.417, 20.06], [0.361, 4.218, 23.566], [5.99, 7.709, 18.343], [0.358, 7.716, 23.569], [0.713, 7.681, 18.127], [1.507, 5.964, 23.989], [5.711, 9.489, 20.128], [1.507, 2.471, 23.982], [8.435, 5.948, 20.341], [3.247, 2.45, 20.258], [7.261, 2.466, 18.67], [2.943, 5.969, 22.457], [8.193, 9.469, 22.467], [4.31, 2.47, 23.927], [9.885, 4.222, 19.853], [6.751, 2.469, 23.986], [8.479, 4.333, 18.334], [8.319, 4.938, 14.206], [8.195, 2.469, 22.465], [9.903, 7.709, 19.852], [2.942, 2.47, 22.452], [5.73, 2.503, 19.983], [8.471, 2.549, 20.322], [9.605, 7.716, 21.984], [8.467, 0.713, 18.492], [1.963, 6.02, 18.608], [7.173, 9.391, 18.726], [4.352, 7.717, 21.975], [9.474, 2.92, 11.873], [0.171, 1.764, 13.546], [3.249, 7.653, 18.362], [9.979, 4.621, 16.075], [0.552, 0.374, 18.012], [1.932, 2.464, 17.916], [0.668, 4.122, 13.938], [5.532, 8.81, 15.07], [9.847, 5.188, 12.523], [8.183, 8.775, 14.248], [2.868, 4.443, 14.334], [9.249, 0.561, 16.287], [3.237, 4.441, 18.302], [7.501, 2.49, 16.606], [1.749, 7.797, 15.031], [5.678, 4.874, 14.814], [0.179, 2.421, 15.956], [4.524, 0.035, 16.145], [2.536, 9.333, 16.318], [8.348, 1.177, 14.016]]}, "structure_after_r2SCAN": {"cell_angstrom": [10.5, 10.5, 29.0], "elements": "O O O O Si Si O Si Si Si Si O O Si O O O O Si O O O Si O O O Si Si O Si Si Si Si O O O O Si O O O Si O Si O O O O Si O O O O O O Si Si O Si O O O O O Si O O O O Si O O Hf O O O O O O O O O O O O O O Hf O Hf O Hf O O Hf O O O O O Hf Hf O Hf O O O O O Hf O Hf Hf Hf O Hf O Hf O Hf O O O O O O Hf Hf Hf O Hf O O O Hf Hf Hf O O O O Hf Hf O O Pm O Pm O Pm O O Eu O Pm Pm O O Eu O O Pm O O", "tags": "11100110101111110100100100100100010101110111101110000011010011101010010111211112112221122211221212112121222222211222121212121112221211212112111211111111111111111111", "positions_angstrom": [[7.01, 2.503, 12.343], [3.844, 2.573, 15.754], [1.778, 2.814, 10.084], [1.158, 9.436, 7.087], [10.282, 9.322, 7.893], [7.324, 6.997, 11.536], [2.386, 2.143, 12.552], [3.871, 9.848, 6.401], [6.956, 1.215, 13.383], [7.702, 5.45, 6.353], [4.17, 0.12, 9.264], [3.763, 6.827, 10.521], [1.475, 5.415, 10.948], [6.949, 5.641, 14.26], [6.264, 0.038, 12.477], [5.902, 1.449, 14.584], [6.388, 6.367, 6.154], [0.904, 0.423, 11.354], [8.786, 3.986, 8.746], [4.925, 8.612, 6.231], [10.28, 4.375, 9.252], [4.45, 1.598, 8.723], [5.206, 7.167, 6.914], [9.818, 9.101, 12.058], [5.641, 7.363, 8.479], [8.546, 9.056, 5.313], [6.998, 8.287, 15.191], [4.771, 2.083, 7.209], [7.656, 3.997, 5.618], [1.348, 4.345, 9.676], [1.164, 9.407, 5.475], [3.706, 4.853, 7.809], [9.131, 0.048, 5.716], [4.783, 4.925, 9.004], [3.899, 6.18, 6.874], [7.91, 3.42, 9.979], [9.299, 10.493, 7.346], [8.125, 2.321, 11.159], [7.204, 8.558, 11.116], [6.678, 6.608, 13.004], [9.624, 7.906, 7.433], [0.503, 9.341, 11.001], [2.636, 6.428, 13.035], [9.668, 8.535, 13.582], [5.535, 10.044, 9.898], [0.422, 7.996, 5.067], [3.156, 0.443, 10.468], [6.329, 6.112, 10.63], [5.105, 6.371, 9.685], [3.931, 3.467, 6.978], [6.352, 2.299, 7.077], [4.395, 0.877, 6.166], [0.125, 0.099, 5.01], [2.744, 9.601, 5.216], [7.125, 6.655, 15.554], [2.142, 1.538, 11.088], [9.46, 7.758, 5.797], [1.626, 8.164, 11.214], [7.792, 2.586, 6.424], [8.871, 6.288, 5.577], [0.072, 9.523, 14.53], [7.882, 0.762, 10.611], [8.8, 6.474, 11.332], [8.246, 1.367, 5.434], [6.752, 10.094, 10.998], [8.867, 2.793, 7.635], [10.313, 7.055, 13.779], [2.251, 5.004, 8.508], [7.91, 5.144, 7.958], [2.432, 6.744, 11.471], [3.472, 9.816, 7.989], [10.514, 9.357, 9.472], [5.758, 3.103, 15.814], [5.946, 3.902, 17.696], [1.586, 9.223, 23.642], [7.584, 9.199, 16.405], [0.559, 4.188, 17.727], [8.508, 7.41, 18.15], [5.766, 5.626, 19.738], [6.829, 5.725, 23.644], [3.252, 9.211, 19.936], [2.166, 5.568, 15.945], [1.901, 7.473, 21.825], [9.644, 9.228, 23.592], [9.64, 5.732, 23.599], [5.944, 0.551, 17.802], [0.462, 2.209, 19.488], [5.681, 0.475, 23.213], [4.431, 3.982, 21.632], [8.273, 5.728, 22.123], [3.327, 0.345, 17.961], [4.584, 7.464, 19.537], [4.431, 0.475, 21.627], [7.156, 3.977, 21.829], [7.222, 5.805, 18.433], [7.155, 0.476, 21.828], [3.258, 5.74, 19.968], [4.387, 5.735, 23.59], [8.561, 9.192, 20.002], [0.578, 5.77, 19.642], [5.685, 3.977, 23.216], [4.601, 0.531, 19.529], [7.155, 7.477, 21.831], [4.523, 3.952, 19.517], [1.904, 0.475, 21.825], [9.683, 0.477, 21.638], [9.643, 2.226, 23.594], [6.83, 9.227, 23.645], [1.901, 3.979, 21.819], [3.019, 9.224, 22.109], [4.388, 9.228, 23.582], [10.013, 0.405, 19.558], [2.027, 9.166, 18.169], [0.438, 0.475, 23.22], [9.682, 3.979, 21.64], [5.68, 7.476, 23.217], [0.598, 9.136, 19.739], [0.439, 3.976, 23.22], [6.029, 7.486, 18.075], [0.436, 7.474, 23.223], [0.774, 7.521, 17.579], [1.585, 5.722, 23.643], [5.747, 9.306, 19.774], [1.586, 2.229, 23.636], [8.516, 5.729, 20.026], [3.29, 2.209, 19.943], [7.297, 2.228, 18.389], [3.021, 5.727, 22.111], [8.271, 9.227, 22.121], [4.388, 2.228, 23.581], [9.943, 3.999, 19.532], [6.829, 2.226, 23.64], [8.477, 4.118, 18.085], [8.313, 4.78, 14.123], [8.273, 2.226, 22.119], [9.959, 7.46, 19.523], [3.02, 2.228, 22.107], [5.787, 2.27, 19.705], [8.52, 2.329, 19.997], [9.683, 7.474, 21.639], [8.465, 0.481, 18.232], [2.018, 5.734, 18.116], [7.229, 9.145, 18.441], [4.43, 7.475, 21.629], [9.569, 2.73, 11.804], [0.242, 1.618, 13.462], [3.26, 7.431, 18.036], [9.657, 3.932, 15.933], [0.562, 0.136, 17.76], [1.917, 2.213, 17.706], [0.635, 3.908, 13.98], [5.505, 8.747, 14.914], [9.927, 5.074, 12.491], [8.114, 8.589, 14.012], [2.826, 4.3, 14.274], [9.263, 0.289, 16.091], [3.23, 4.107, 18.028], [7.719, 2.426, 16.306], [1.594, 7.576, 15.213], [5.67, 4.644, 14.585], [0.226, 2.001, 15.751], [4.477, -0.054, 15.915], [2.548, 9.299, 16.086], [8.476, 0.974, 13.899]]}, "notes_on_the_results": {"known_limit": "Where our DFT code holds a lanthanide's 4f shell in the core, it uses pslibrary's PAW files with an added f projector. That projector was set by agreement with VASP, so a repeat in VASP isn't wholly independent. "}, "run_times": ["melt and quench of 2 cells with the learned potential PET-MAD, 64 runs (164 atoms): 1,916 to 7,999 s each on 4 vCPUs (AMD EPYC, Intel Xeon).", "r²SCAN relaxation in VASP, 128 runs (164 atoms): 861 to 7,116 s each on 16 vCPUs (AMD EPYC, Intel Xeon).", "HSE06 single point in VASP, 4 runs (164 atoms): 1,146 to 2,007 s each on 16 vCPUs (AMD EPYC)."]}